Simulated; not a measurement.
{"formula": "AgPtPS2", "space_group": "Cmc2_1", "property": "orbital make-up of the electronic states", "method": {"name": "r²SCAN, with Löwdin's projections of the states", "program": "our DFT code", "known_error": "In our tests on 61 crystals, our DFT code and VASP agreed within 0.05 eV on a centre and 1 point on a share nine times in ten, but another choice of orbitals often changes a share by 10 to 60% of itself, and typically moves a centre by 0.1 eV, or by 0.3 for an early metal's d and 0.7 for a metal's p."}, "notes": ["Our DFT code projects the states on free atoms' orbitals, made orthogonal by Löwdin's method, and our own script averages over energy, so counts and shares are approximate.", "A shell's centre is the mean energy of the middle 80% of its filled states, over all its element's atoms, and its marks are the means around their 10% and 90% points. Its count includes its share of the bonds, so a formally empty shell has one too.", "Energies are from the valence-band top, and states are counted down to −12 eV, or −17 for P 3p and S 3p. A shell may have gaps between its marks, so its centre is a mean and needn't be a level. Weight in a distant band can pull a mark far out, and the centre too.", "The shares of the highest filled and the lowest empty state are means over any states that are degenerate with them. Those within 0.3 eV can differ, since a flatter band nearby can outweigh that state.", "The rest of the states lies in shells that aren't named, such as most elements' outer s, or in no orbital, as between the atoms. Most metals' empty p shells aren't projected on, so their neighbours' counts and shares take in part of that weight.", "These states are calculated without spin–orbit coupling, which would split Pt 5d.", "The remaining notes are on the crystal's structure and ground state.", "r²SCAN puts Cu's and Ag's filled d levels too high, so such a compound's gap is typically 0.6 to 1.1 eV too narrow, and can close."], "structure": {"cell": {"a": 3.687, "b": 17.321, "c": 5.755}, "sites": [["Ag", "4a", 0, 0.0349, 0], ["Pt", "4a", 0, 0.311, 0.0117], ["P", "4a", 0, 0.2682, 0.4057], ["S", "4a", 0, 0.1011, 0.6066], ["S", "4a", 0, 0.3645, 0.6268]], "relaxed_in": "r²SCAN", "starting_structure": "a calculated one, made by putting other elements into a structure from the Materials Project or the Crystallography Open Database and relaxing it with the learned potential PET-OMat"}, "values": {"filled_shells": {"Ag 4d": {"electrons_per_atom": 9.8, "centre_eV": -3.87, "lower_mark_eV": -5.2, "upper_mark_eV": -2.1}, "Pt 5d": {"electrons_per_atom": 8.5, "centre_eV": -4.83, "lower_mark_eV": -7.0, "upper_mark_eV": -2.8}, "P 3p": {"electrons_per_atom": 3.2, "centre_eV": -5.21, "lower_mark_eV": null, "upper_mark_eV": -1.9}, "S 3p": {"electrons_per_atom": 4.6, "centre_eV": -3.8, "lower_mark_eV": -7.0, "upper_mark_eV": -0.8}}, "shares_within_0.3_eV_of_the_valence_band_top_percent": {"S 3p": 75, "Ag 4d": 11, "Pt 5d": 6, "P 3p": 4, "the rest": 4}, "shares_within_0.3_eV_of_the_conduction_band_bottom_percent": {"Pt 5d": 32, "S 3p": 26, "P 3p": 12, "Ag 4d": 2, "the rest": 27}, "shares_of_the_highest_filled_state_percent": {"S 3p": 79, "Ag 4d": 11, "Pt 5d": 6, "P 3p": 3, "the rest": 2}, "shares_of_the_lowest_empty_state_percent": {"Pt 5d": 34, "S 3p": 18, "P 3p": 12, "Ag 4d": 2, "the rest": 33}}, "ground_state": {"method": "r²SCAN", "program": "our DFT code", "energy_above_hull_meV_per_atom": 10, "magnetic_order": "none"}, "notes_on_the_results": {"notes": ["Part of P 3p lies far down, among the s bands, which pull its lower mark down to −9.6 eV, so that isn't given as a value."]}, "run_times": {"this_property": ["Our DFT code, r²SCAN single point with density of states (10 atoms, 320 k-points, 2,250-point k-mesh for the density of states): 50 s on 16 vCPUs (AMD EPYC)."]}}